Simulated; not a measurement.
{"material": "ZrO2 with Y on 12.5% of the cation sites, Ti on 6.25% of the cation sites and compensating vacancies on 3.12% of the O sites, stress-free", "wanted": "its permittivity, stiffness and piezoelectric constants", "series": ["Fluorite oxides with 4 Y on cation sites, 2 Ti on cation sites and 2 anion vacancies, in a cell of 32 formula units, stress-free: the host changes", "ZrO2 with 4 X on cation sites, 2 Ti on cation sites and 2 anion vacancies, in a cell of 32 formula units, stress-free: the element X changes", "ZrO2 with 4 Y on cation sites, 2 X on cation sites and 2 anion vacancies, in a cell of 32 formula units, stress-free: the element X changes", "ZrO2 with 2n Y on cation sites, n Ti on cation sites and n anion vacancies, in a cell of 32 formula units, stress-free: the number n changes"], "method": "Plane-wave PAW DFT in our DFT code, at 0 K, in a neutral periodic cell of 32 formula units, Zr26Y4Ti2O62, with a smooth cutoff centred at 570 eV (510 in HSE06). Structures were searched with the learned potential PET-MAD, and relaxed on the forces of r²SCAN+rVV10. The cations are in one fixed quasi-random arrangement. Vacancies and guest anions are on the lowest sites that a search of each stress-free phase found. The search for the tetragonal phase leans against forms in which Hf and Zr lose their eighth bond, so such a form can lie lower. The cell's edges are relaxed and its angles held, but for the monoclinic one. Values in r²SCAN, PBEsol, LDA and HSE06 are each relaxed again in that functional, on its own lattice. Gaps are between the last filled and the first empty level on four k-points that include Γ, after a search for lower electronic states. Optical permittivities and Born charges are by perturbation theory, on k-points that our DFT code refines. The ions' harmonic response, the stiffness and the Berry phases are by finite differences on the k-point (¼, ¼, ¼), and in HSE06 on those four points.", "definitions": "Permittivities are relative and at fixed strain, stiffnesses are at fixed field, and piezoelectric constants are the proper ones. All are those of one domain, with no part from moving walls, hopping defects or a change of phase. Axes 1, 2 and 3 are x, y and z, which lie along or near each cell's a, b and c. In the polar phase a is the long axis, and c points along the polarisation as counted from the fluorite structure. The tetragonal phase has a cell like the fluorite's, and its fourfold axis is that of its largest shift, which is usually a. d33f is along c, with the plane across it clamped. A mean is a third of the trace. The effective polar frequency is that at which one vibration with all the Born charges' strength would give the ions' part of the permittivity. The shifts are means along axis 3, for a field or a strain along it, and linearity is tested only there. Coordinations are Hoppe's effective ones.", "known_errors": ["Mean errors of r²SCAN+rVV10 against measurements at room temperature, with marks that were set beforehand: monoclinic and polar fluorites' static permittivity, 17% on 4 values (mark 25%); bulk yttria-stabilised zirconia's static permittivity, 21% on 4 values (mark 20%) and 44% on 1 change with doping, which misses; doped tetragonal and cubic films' static permittivity, 41% on 6 values (mark 25%), which misses; yttria-stabilised zirconia's optical permittivity, 9% on 1 value (mark 10%).", "For HfO2 and its alloys alone, the sizes were off by these amounts: static permittivity −31 to +145% (8 values).", "For ZrO2 and its alloys alone, the sizes were off by these amounts: static permittivity −11 to +27% (6 values); optical permittivity +9% (1 value).", "Laboratories differ by up to about half on these permittivities. Stiffnesses, piezoelectric constants, strained films and uncompensated vacancies weren't checked against measurements.", "Against denser k-meshes, in one or two doped cells, the semilocal permittivities, stiffnesses and e33 moved by 0.2% at most, and the shears' e by under 2%, but the one k-point splits tetragonal HfO2's two equal principal values by up to 6%.", "In 16 polar cells VASP, along our DFT code's patterns of shifts, differed on average by 2.9% in the ions' part of ε33, 3.7% in e33 and 0.6% in C33.", "In 3 doped hafnias, the standard deviation between two or three quasi-random arrangements was 0 to 2% in the monoclinic phase's mean static permittivity, 1 to 5% in the polar one's, 18 to 39% in the tetragonal one's and 7 to 43% in e33.", "In 5 doped zirconias, the standard deviation between two or three quasi-random arrangements was 0 to 1% in the monoclinic phase's mean static permittivity, 1 to 10% in the polar one's, 2 to 7% in the tetragonal one's and 3 to 32% in e33."], "doubts": ["Some of these results are doubtful; see the notes after them."], "phases": {"polar orthorhombic (Pca2₁)": {"mean_static_permittivity": {"r²SCAN+rVV10": 27.3, "r²SCAN": 27.8, "PBEsol": 28.6, "LDA": 27.9, "HSE06": 26.7}, "static_permittivity_11_22_33": {"r²SCAN+rVV10": [22.4, 27.5, 31.9], "r²SCAN": [22.9, 28.6, 31.9], "PBEsol": [23.5, 29.7, 32.7], "LDA": [22.3, 27.8, 33.7], "HSE06": [22.2, 27.4, 30.5]}, "mean_optical_permittivity": {"r²SCAN+rVV10": 4.96, "r²SCAN": 4.94, "PBEsol": 5.41, "LDA": 5.4, "HSE06": 4.59}, "e33_C_per_m2": {"r²SCAN+rVV10": -0.6, "r²SCAN": -0.5, "PBEsol": -0.54, "LDA": -0.53, "HSE06": -0.46}, "e31_C_per_m2": {"r²SCAN+rVV10": -0.46, "r²SCAN": -0.63, "PBEsol": -0.3, "LDA": 0.18, "HSE06": -0.67}, "e32_C_per_m2": {"r²SCAN+rVV10": -0.64, "r²SCAN": -0.63, "PBEsol": -0.57, "LDA": -0.47, "HSE06": -0.57}, "e15_C_per_m2": {"r²SCAN+rVV10": 0.02, "r²SCAN": -0.01, "PBEsol": 0.03, "LDA": 0.13, "HSE06": 0.01}, "e24_C_per_m2": {"r²SCAN+rVV10": 0.82, "r²SCAN": 0.83, "PBEsol": 0.86, "LDA": 0.9, "HSE06": 0.75}, "d33_pm_per_V": {"r²SCAN+rVV10": -1.0, "r²SCAN": -0.6, "PBEsol": -1.0, "LDA": -1.3, "HSE06": -0.5}, "d31_pm_per_V": {"r²SCAN+rVV10": -0.6, "r²SCAN": -1.3, "PBEsol": 0.0, "LDA": 1.6, "HSE06": -1.5}, "d32_pm_per_V": {"r²SCAN+rVV10": -1.2, "r²SCAN": -1.0, "PBEsol": -1.2, "LDA": -1.4, "HSE06": -0.8}, "d15_pm_per_V": {"r²SCAN+rVV10": 0.3, "r²SCAN": -0.1, "PBEsol": 0.5, "LDA": 2.0, "HSE06": 0.1}, "d24_pm_per_V": {"r²SCAN+rVV10": 11.9, "r²SCAN": 12.2, "PBEsol": 13.1, "LDA": 13.2, "HSE06": 10.8}, "d33f_pm_per_V": {"r²SCAN+rVV10": -1.58, "r²SCAN": -1.33, "PBEsol": -1.47, "LDA": -1.38, "HSE06": -1.18}, "C11_C22_C33_GPa": {"r²SCAN+rVV10": [343, 384, 379], "r²SCAN": [333, 379, 378], "PBEsol": [331, 370, 366], "LDA": [351, 393, 382], "HSE06": [336, 389, 390]}, "C23_C13_C12_GPa": {"r²SCAN+rVV10": [128, 106, 138], "r²SCAN": [125, 102, 132], "PBEsol": [126, 105, 135], "LDA": [136, 116, 148], "HSE06": [126, 100, 130]}, "C44_C55_C66_GPa": {"r²SCAN+rVV10": [70, 63, 81], "r²SCAN": [69, 60, 80], "PBEsol": [66, 60, 79], "LDA": [70, 64, 81], "HSE06": [71, 61, 81]}, "Hill_bulk_and_shear_moduli_GPa": {"r²SCAN+rVV10": [205, 88], "r²SCAN": [200, 86], "PBEsol": [199, 84], "LDA": [213, 88], "HSE06": [202, 89]}, "gap_eV": {"r²SCAN+rVV10": 3.39, "r²SCAN": 3.38, "PBEsol": 3.01, "LDA": 3.01, "HSE06": 4.67}, "lattice_constants_A": {"r²SCAN+rVV10": [5.228, 5.106, 5.112], "r²SCAN": [5.244, 5.117, 5.125], "PBEsol": [5.215, 5.094, 5.099], "LDA": [5.167, 5.059, 5.06], "HSE06": [5.228, 5.101, 5.109]}, "what_explains_them_in_r²SCAN+rVV10": {"volume_per_cation_site_A3": 34.11, "density_g_per_cm3": 5.803, "by_element": {"Y": {"coordination": 6.9, "bond_A": 2.287, "bader_charge_e": 2.26, "mean_born_charge_e": 4.03, "shift_against_O_pm_per_MV_per_cm": 1.27, "shift_against_O_pm_per_percent_of_strain": -1.2}, "Zr": {"coordination": 6.6, "bond_A": 2.143, "bader_charge_e": 2.68, "mean_born_charge_e": 5.33, "shift_against_O_pm_per_MV_per_cm": 1.14, "shift_against_O_pm_per_percent_of_strain": -0.48}, "Ti": {"coordination": 5.3, "bond_A": 1.955, "bader_charge_e": 2.33, "mean_born_charge_e": 4.91, "shift_against_O_pm_per_MV_per_cm": 1.03, "shift_against_O_pm_per_percent_of_strain": -0.78}, "O": {"coordination": 3.3, "bond_A": 2.137, "bader_charge_e": -1.35, "mean_born_charge_e": -2.65}}, "largest_shear_stress_that_the_held_shape_leaves_GPa": 0.3, "anions'_mean_polar_shift_A": 0.208, "vacancies'_and_guest_anions'_sites": [{"what": "anion vacancy", "bonded_sites": ["Ti", "Ti", "Zr"], "nearest_dopant_A": 2.0, "nearest_vacancy_A": 4.8}, {"what": "anion vacancy", "bonded_sites": ["Zr", "Zr", "Zr"], "nearest_dopant_A": 3.6, "nearest_vacancy_A": 4.8}], "effective_polar_frequency_per_cm": 283, "ions'_part_of_the_permittivity_33": {"linear": 26.9, "between fields of ±1 MV/cm": 27.3}, "with_the_ions_clamped": {"e33_C_per_m2": 0.46, "C33_GPa": 426}, "ions'_part_of_e33_C_per_m2": {"linear": -1.06, "between strains of ±0.5%": -1.06}}}, "tetragonal (P4₂/nmc)": {"mean_static_permittivity": {"r²SCAN+rVV10": 33.0, "r²SCAN": 35.5, "PBEsol": 35.9, "LDA": 31.7, "HSE06": 35.0}, "static_permittivity's_principal_values": {"r²SCAN+rVV10": [26.3, 36.0, 36.8], "r²SCAN": [25.8, 39.2, 41.4], "PBEsol": [30.4, 36.2, 41.2], "LDA": [27.8, 32.6, 34.8], "HSE06": [26.6, 37.0, 41.3]}, "mean_optical_permittivity": {"r²SCAN+rVV10": 5.02, "r²SCAN": 4.99, "PBEsol": 5.49, "LDA": 5.49, "HSE06": 4.64}, "gap_eV": {"r²SCAN+rVV10": 3.75, "r²SCAN": 3.77, "PBEsol": 3.32, "LDA": 3.28, "HSE06": 5.1}, "lattice_constants_A": {"r²SCAN+rVV10": [5.149, 5.124, 5.097], "r²SCAN": [5.173, 5.133, 5.109], "PBEsol": [5.124, 5.116, 5.084], "LDA": [5.075, 5.071, 5.044], "HSE06": [5.152, 5.118, 5.092]}, "share_of_Hf_and_Zr_with_eight_bonds_of_those_that_vacancies_allow": {"r²SCAN+rVV10": 0.77, "r²SCAN": 0.72, "PBEsol": 0.77, "LDA": 0.82, "HSE06": 0.72}, "no_value": {"r²SCAN+rVV10": "It's unstable against some strain, so nothing that rests on its stiffness is given."}, "what_explains_them_in_r²SCAN+rVV10": {"volume_per_cation_site_A3": 33.62, "density_g_per_cm3": 5.889, "by_element": {"Y": {"coordination": 7.8, "bond_A": 2.328, "bader_charge_e": 2.26, "mean_born_charge_e": 3.99, "shift_against_O_pm_per_MV_per_cm": 0.89}, "Zr": {"coordination": 6.8, "bond_A": 2.157, "bader_charge_e": 2.69, "mean_born_charge_e": 5.42, "shift_against_O_pm_per_MV_per_cm": 1.22}, "Ti": {"coordination": 4.7, "bond_A": 1.919, "bader_charge_e": 2.33, "mean_born_charge_e": 5.12, "shift_against_O_pm_per_MV_per_cm": 1.31}, "O": {"coordination": 3.4, "bond_A": 2.152, "bader_charge_e": -1.35, "mean_born_charge_e": -2.69}}, "largest_shear_stress_that_the_held_shape_leaves_GPa": 1.1, "anions'_mean_tetragonal_shift_along_a_b_c_A": [0.17, 0.09, 0.02], "vacancies'_and_guest_anions'_sites": [{"what": "anion vacancy", "bonded_sites": ["Ti", "Zr", "Zr", "Zr"], "nearest_dopant_A": 2.4, "nearest_vacancy_A": 5.3}, {"what": "anion vacancy", "bonded_sites": ["Zr", "Zr", "Zr", "Zr"], "nearest_dopant_A": 4.0, "nearest_vacancy_A": 5.3}], "effective_polar_frequency_per_cm": 255, "ions'_part_of_the_permittivity_33": {"linear": 31.1, "between fields of ±1 MV/cm": 31.1}}}, "monoclinic (P2₁/c)": {"mean_static_permittivity": {"r²SCAN+rVV10": 20.5, "r²SCAN": 21.5, "PBEsol": 21.2, "LDA": 19.7, "HSE06": 20.4}, "static_permittivity's_principal_values": {"r²SCAN+rVV10": [16.5, 21.0, 24.0], "r²SCAN": [16.8, 21.5, 26.2], "PBEsol": [17.1, 21.8, 24.7], "LDA": [16.2, 20.4, 22.5], "HSE06": [16.7, 20.7, 23.9]}, "mean_optical_permittivity": {"r²SCAN+rVV10": 4.79, "r²SCAN": 4.74, "PBEsol": 5.18, "LDA": 5.19, "HSE06": 4.39}, "Hill_bulk_and_shear_moduli_GPa": {"r²SCAN+rVV10": [150, 83]}, "gap_eV": {"r²SCAN+rVV10": 3.4, "r²SCAN": 3.34, "PBEsol": 2.98, "LDA": 3.02, "HSE06": 4.68}, "lattice_constants_A": {"r²SCAN+rVV10": [5.282, 5.167, 5.243], "r²SCAN": [5.325, 5.194, 5.243], "PBEsol": [5.29, 5.169, 5.227], "LDA": [5.23, 5.124, 5.192], "HSE06": [5.333, 5.196, 5.21]}, "what_explains_them_in_r²SCAN+rVV10": {"angles_deg": [90.0, 90.0, 99.1], "volume_per_cation_site_A3": 35.32, "density_g_per_cm3": 5.605, "by_element": {"Y": {"coordination": 6.3, "bond_A": 2.252, "bader_charge_e": 2.24, "mean_born_charge_e": 4.0, "shift_against_O_pm_per_MV_per_cm": 0.58}, "Zr": {"coordination": 6.6, "bond_A": 2.138, "bader_charge_e": 2.67, "mean_born_charge_e": 5.24, "shift_against_O_pm_per_MV_per_cm": 0.61}, "Ti": {"coordination": 5.3, "bond_A": 1.955, "bader_charge_e": 2.32, "mean_born_charge_e": 4.85, "shift_against_O_pm_per_MV_per_cm": 0.78}, "O": {"coordination": 3.3, "bond_A": 2.131, "bader_charge_e": -1.34, "mean_born_charge_e": -2.61}}, "largest_shear_stress_that_the_held_shape_leaves_GPa": 1.2, "vacancies'_and_guest_anions'_sites": [{"what": "anion vacancy", "bonded_sites": ["Ti", "Y", "Zr"], "nearest_dopant_A": 2.1, "nearest_vacancy_A": 2.6}, {"what": "anion vacancy", "bonded_sites": ["Ti", "Y", "Zr"], "nearest_dopant_A": 2.1, "nearest_vacancy_A": 2.6}], "effective_polar_frequency_per_cm": 330, "ions'_part_of_the_permittivity_33": {"linear": 16.4, "between fields of ±1 MV/cm": 16.5}}}}, "changes": {"from": "ZrO2, stress-free", "the polar phase's mean static permittivity": {"r²SCAN+rVV10": 2.3, "r²SCAN": 2.0, "PBEsol": 2.2, "LDA": 3.4, "HSE06": 1.9, "methods_agree_on_the_sign": "yes"}, "the polar phase's e33, in C/m²": {"r²SCAN+rVV10": 1.06, "r²SCAN": 0.98, "PBEsol": 1.02, "LDA": 1.25, "HSE06": 0.95, "methods_agree_on_the_sign": "yes"}, "the polar phase's d33 with its plane clamped, in pm/V": {"r²SCAN+rVV10": 2.85, "r²SCAN": 2.57, "PBEsol": 2.82, "LDA": 3.38, "HSE06": 2.38, "methods_agree_on_the_sign": "yes"}, "the tetragonal phase's mean static permittivity": {"r²SCAN+rVV10": -15.7, "r²SCAN": -21.3, "PBEsol": -15.6, "LDA": -8.5, "HSE06": -17.3, "methods_agree_on_the_sign": "yes"}, "the monoclinic phase's mean static permittivity": {"r²SCAN+rVV10": 0.7, "r²SCAN": 1.4, "PBEsol": 0.6, "LDA": 0.2, "HSE06": 1.2, "methods_agree_on_the_sign": "too close to tell"}}, "r²SCAN+rVV10_structure_of_the_polar_phase": {"cell_A": [[10.456, 0.0, 0.0], [0.0, 10.213, 0.0], [0.0, 0.0, 10.223]], "fractional_positions": {"Y": "0.9941 0.9978 0.9990; 0.4948 0.5011 0.4967; 0.5087 0.2560 0.2491; 0.2578 0.4996 0.7457", "Zr": "0.9833 0.9933 0.4997; 0.0130 0.7668 0.7535; 0.9934 0.7562 0.2632; 0.9755 0.4864 0.9873; 0.9860 0.4860 0.5131; 0.0198 0.2488 0.7483; 0.0155 0.2602 0.2508; 0.7622 0.9916 0.7485; 0.7628 0.9951 0.2493; 0.7579 0.7524 0.0097; 0.7353 0.7518 0.5116; 0.7648 0.4868 0.2618; 0.7311 0.2594 0.0016; 0.7325 0.2524 0.4992; 0.4890 0.9913 0.9932; 0.4872 0.9927 0.4968; 0.5179 0.7584 0.2463; 0.4840 0.4944 0.0029; 0.5125 0.2650 0.7504; 0.2671 0.9965 0.7445; 0.2645 0.9887 0.2479; 0.2481 0.7633 0.9924; 0.2325 0.7565 0.4943; 0.2619 0.4928 0.2534; 0.2355 0.2659 0.0026; 0.2393 0.2591 0.4985", "Ti": "0.7683 0.4658 0.7442; 0.5038 0.7677 0.7441", "O": "0.8656 0.8553 0.8738; 0.8832 0.8514 0.6237; 0.8593 0.8600 0.3777; 0.8825 0.8630 0.1301; 0.8245 0.5965 0.8751; 0.8242 0.5877 0.6143; 0.9119 0.6079 0.3719; 0.8853 0.6216 0.1222; 0.8700 0.3533 0.8685; 0.8813 0.3522 0.6296; 0.8703 0.3579 0.3780; 0.8763 0.3642 0.1236; 0.9326 0.0854 0.8073; 0.8161 0.0867 0.5716; 0.9329 0.0944 0.3241; 0.8165 0.1032 0.0794; 0.6168 0.8553 0.8664; 0.6341 0.8991 0.6200; 0.6144 0.8827 0.3741; 0.6382 0.8966 0.1178; 0.5859 0.6600 0.6246; 0.6672 0.6437 0.3514; 0.5976 0.6503 0.0775; 0.6210 0.4082 0.8688; 0.6434 0.3867 0.6313; 0.6301 0.3884 0.3750; 0.6343 0.4001 0.1216; 0.6826 0.1559 0.8225; 0.5631 0.1616 0.5700; 0.6798 0.1473 0.3324; 0.5649 0.1613 0.0556; 0.3660 0.8670 0.8708; 0.3894 0.8556 0.6266; 0.3610 0.8473 0.3724; 0.3913 0.8569 0.1197; 0.4303 0.6255 0.8363; 0.3226 0.6056 0.5670; 0.4254 0.5967 0.3044; 0.3156 0.5980 0.0709; 0.3747 0.3627 0.8782; 0.3813 0.3525 0.6271; 0.3598 0.3623 0.3757; 0.3722 0.3649 0.1216; 0.4372 0.0902 0.8142; 0.3154 0.0849 0.5655; 0.4274 0.0735 0.3206; 0.3157 0.0869 0.0680; 0.1285 0.8873 0.8631; 0.1302 0.8845 0.6217; 0.1090 0.8950 0.3709; 0.1351 0.8545 0.1246; 0.1005 0.6403 0.9001; 0.0803 0.6366 0.6167; 0.1603 0.6521 0.3283; 0.1108 0.3830 0.8756; 0.1305 0.3812 0.6217; 0.1128 0.3926 0.3762; 0.1232 0.4177 0.1224; 0.1852 0.1553 0.8272; 0.0711 0.1518 0.5724; 0.1842 0.1590 0.3178; 0.0742 0.1754 0.0786"}}, "notes_on_the_results": {"doubts": ["In every method the polar cell lies 25 to 27% of the way from the pure phase to the antipolar phase, so its piezoelectric constants can be far from an undistorted one's.", "In r²SCAN+rVV10, r²SCAN, PBEsol and HSE06 the tetragonal cell has distorted with the cell's own period, and only 72 to 77% of the Hf and Zr that could have eight bonds keep them. That can halve its permittivity.", "In r²SCAN+rVV10 the tetragonal cell would deform if it were wholly free, so its permittivity is only that of a held cell. The other methods weren't tested for that."]}, "run_times": ["one phase's search with PET-MAD, and its r²SCAN+rVV10 relaxations in our DFT code, 6 runs (94 atoms): 657 to 3,834 s each on 8 vCPUs (AMD EPYC, Intel Xeon).", "r²SCAN+rVV10 relaxations and responses to fields and strains, for 3 phases, in our DFT code (94 atoms): 3,436 s on 16 vCPUs (Intel Xeon).", "the phases relaxed again in r²SCAN, in our DFT code, with steps from PET-MAD (94 atoms): 138 s on 8 vCPUs (AMD EPYC).", "r²SCAN relaxations and responses to fields and strains, for 3 phases, in our DFT code (94 atoms): 2,506 s on 16 vCPUs (Intel Xeon).", "the phases relaxed again in PBEsol, in our DFT code, with steps from PET-MAD (94 atoms): 132 s on 8 vCPUs (AMD EPYC).", "PBEsol relaxations and responses to fields and strains, for 3 phases, in our DFT code (94 atoms): 1,785 s on 16 vCPUs (Intel Xeon).", "the phases relaxed again in LDA, in our DFT code, with steps from PET-MAD (94 atoms): 116 s on 8 vCPUs (AMD EPYC).", "LDA relaxations and responses to fields and strains, for 3 phases, in our DFT code (94 atoms): 851 s on 16 vCPUs (AMD EPYC).", "HSE06 relaxations and responses to fields and strains, for 3 phases, in our DFT code (94 atoms): 377 s on one H100."]}